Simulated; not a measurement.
{"formula": "Sn2O(SO4)", "space_group": "P-42_1c", "property": "point defect", "of": {"defect": "interstitial O"}, "method": {"name": "r²SCAN supercell at one k-point, searched from several starting structures in PBEsol, corrected for its size, and set against HSE06's band edges", "program": "VASP 6.6.1, with our DFT code for the band edges and the permittivity, and pydefect 0.10.1 for the correction"}, "notes": ["Charges from 0 to −2 were calculated, in a supercell of 128 atoms whose images lie 14.2 Å apart. There, at one mean-value k-point, away from Γ, VASP relaxed nine defect structures with PBEsol, and then, with r²SCAN, the best at each charge that the defect held. A relaxation stops, often at its first step in the second functional, once it is predicted to gain under 4 meV more in the first or 8 meV in the second, and that gain is counted. One that runs out of steps may have up to 50 meV left. The size correction (after Kumagai and Oba) uses a static permittivity of 15.7 to 17.3 by axis.", "The remaining notes are on the crystal's structure and ground state.", "The gap in r²SCAN is typically 20 to 30% too narrow, by our tests."], "caution": "Some of these results are doubtful; see the notes after them.", "structure": {"cell": {"a": 10.979, "c": 8.974}, "sites": [["Sn", "8e", 0.005, 0.1618, 0.1337], ["Sn", "8e", 0.0154, 0.2896, 0.757], ["S", "8e", 0.2072, 0.7925, 0.5078], ["O", "8e", 0.0169, 0.1266, 0.8881], ["O", "8e", 0.102, 0.8322, 0.5989], ["O", "8e", 0.1521, 0.321, 0.438], ["O", "8e", 0.1583, 0.7151, 0.0055], ["O", "8e", 0.1653, 0.1871, 0.65]], "relaxed_in": "r²SCAN", "starting_structure": "a calculated one from the Materials Project"}, "values": {"host_band_gap_eV": 4.59, "stable_charges": null, "transition_levels": [{"charges": "0/-2", "above_valence_band_eV": 2.37, "below_conduction_band_eV": 2.23}], "formation_energy_with_fermi_level_at_valence_band_top_eV": {"0": 1.13, "-1": 3.53, "-2": 5.86}, "formation_energy_with_fermi_level_in_mid_gap_eV": 1.13, "growth_for_these_energies": {"favours_the_defect": "most", "chemical_potentials_from_elements_at_0_K_eV": {"O": -1.72}, "in_equilibrium_with": ["the phases into which the crystal would decompose, in its place", "elemental S", "solid SnO₂ from the Materials Project", "solid Sn(SO₄)₂ from the Materials Project"]}, "capture_of_a_carrier": {"charge_before": -2, "captures": "hole", "zero_phonon_line_eV": 2.33, "relaxation_energy_eV": 1.6, "mean_phonon_energy_meV": null, "huang_rhys_factor": null, "classical_barrier_to_nonradiative_capture_eV": null, "emission_peak_if_radiative_eV": 0.73, "emission_width_at_300_K_eV": 0.71}}, "ground_state": {"method": "r²SCAN", "program": "our DFT code", "energy_above_hull_meV_per_atom": 164, "magnetic_order": "none"}, "notes_on_the_results": {"notes": ["Aligned by the mean electrostatic potential, HSE06's valence-band top lies 0.38 eV below r²SCAN's, and its conduction-band bottom 0.27 eV above r²SCAN's, whose gap is 3.94 eV with the supercell's settings. These values leave out spin–orbit coupling, which narrows the ground state's gap by 0.02 eV. Unless it is said below, a deep level stays put while those edges move, so its depth changes by that edge's shift.", "The level (0/−2) takes more than one electron at once, but there the charge −1 lies 0.04 eV higher, so near that a negative U isn't shown.", "At a charge of −2, it has 3 Sn at 2.17 Å. At a charge of 0, it has 2 Sn at 1.94 to 2.13 Å, and one Sn atom has moved 1.3 Å towards it.", "These energies put the crystal 164 meV per atom above its competing phases of other formulas, so it is taken as level with them, which narrows the chemical potentials' range or fixes them. From its element at 0 K, whatever else that would form, it costs 1.72 eV less.", "At a charge of −2 the defect can capture a hole from the valence-band top, which frees 2.33 eV. The atoms then rearrange, by 37.2 amu^½ Å in mass-weighted distance, and give 1.60 eV to phonons, so the emission peaks at 0.73 eV. Of that relaxation, 0.32 eV is the correction for the cell's size, mostly for the ions' polarisation beyond it. The motion and its forces are only those within the cell. An atom moves by 1.5 Å or more, so that distance is too long if a like site lies nearer. By the forces that set off that motion, the phonons' mean energy is 30 meV, and so the Huang–Rhys factor is 52. That makes the band 0.52 eV wide at half its height in the cold, and 0.71 eV at 300 K. The two states' parabolas cross 0.08 eV up, which is the classical barrier to capture without light. Any error in HSE06's gap passes into these energies. This capture is at the level (−1/−2), 2.33 eV above the valence-band top and 2.27 eV below the conduction-band bottom. That isn't among the levels above, since the state at a charge of −1 misses being stable by 0.04 eV where it comes nearest. In that state, with one unpaired electron and 64% of the atoms' spin on one Sn and one O, it has 3 Sn at 2.06 to 2.33 Å, and one Sn atom has moved 1.2 Å towards it. One pair of parabolas doesn't describe so long a move, so the phonons' energy, the Huang–Rhys factor and the barrier can't be trusted. The hole is taken from its band's edge, though by this method it first traps itself in this crystal, by 1.01 eV, which would lower the zero-phonon line by as much. In our tests in GaN, this method's emission peaks were 0.15 to 0.9 eV too low.", "No run was made at a positive charge, since the search stops where PBEsol shows no level of the defect's own for more holes, so such a state isn't ruled out.", "A separate search, for the crystal's doping limits, found this defect lower, with a formation energy at the valence-band top of 9.89 eV at a charge of −3. So which charges are stable isn't settled, nor is any level or energy that this undercuts.", "These numbers aren't settled, and are only for information. The charges that came out stable are 0 and −2.", "O₂ is taken as no richer than at 1000 K and 1 bar, and all else is at 0 K. With the Fermi level less than 1.66 eV below the conduction-band bottom its energy is below zero, so it would form until it had pushed the Fermi level back. No growth is in equilibrium with so unstable a crystal. Its own atoms' chemical potentials are on average 0.16 eV higher than those that are used, and one element's may be many times that, which would shift the formation energies, but not the levels.", "Each charge's spin was chosen at a k-point that splits degenerate levels, and in PBEsol unless another came close there, so a higher one may be the true one. Only its likeliest places were calculated, so a lower one may have been missed. Only the nearest neighbours are listed, so longer bonds may be left out. HSE06 often makes so wide a gap too narrow, by a few tenths of an eV or, in the widest, by over 2 eV, so levels may lie further from one edge or both than is given, and one just inside the true gap may be missed. The edges' error also passes into the formation energies of charged states, and of those with a shallow or localised carrier.", "The remaining notes are on the crystal's structure and ground state.", "Learned potentials relaxed some other structures of this formula and put them higher, and DFT didn't calculate them, so one may still be lower."], "on_the_method": {"known_error": "This sort of defect wasn't checked systematically, but donors' levels deeper than 0.1 eV were 0.4 eV from measured ones on average, and anion vacancies' 0.6 eV; formation energies were 0.5 eV off for Schottky and Frenkel pairs, nearly all in halides, and a like calculation of neutral oxygen vacancies was 0.8 eV off."}}, "run_times": {"this_property": ["Our DFT code, r²SCAN single point, 2 runs (64 atoms): 30 s (3×3×3 k-mesh) and 2.2 min (54 k-points) on 4 vCPUs (Intel Xeon).", "Our DFT code, HSE06 single point (64 atoms, 4 k-points): 5.3 min on 32 vCPUs (Intel Xeon).", "Our DFT code, r²SCAN single point with band energies (64 atoms, 16 k-points, bands at 4 k-points): 25 s on 16 vCPUs (Intel Xeon).", "Our DFT code, r²SCAN DFPT Γ-point phonons, permittivity and Born charges with their ground state (64 atoms, 3×3×3 k-mesh, further k-points of its own for the field's response): 9.2 min on 16 vCPUs (AMD EPYC).", "pydefect, finite-size charge corrections, 8 runs: 2 to 4 s each on 4 vCPUs (AMD EPYC), summing to 20 s.", "Its runs, timed or not, include those on the perfect crystal, and any on an element, but not those behind its hull of competing phases."]}}